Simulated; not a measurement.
{"formula": "NiBe", "space_group": "Pm-3m", "property": "phonon spectrum", "method": {"name": "harmonic phonons by finite displacements in r²SCAN", "program": "The DFT code for the forces and phonopy 4.13 for the interpolation, with our own scripts for the force constants and sums", "known_error": "In our tests on crystals that r²SCAN makes metals without moments, the entropy at 298 K was typically 2% from the measured one and at worst 13% too low (13 crystals), the highest optical frequency at Γ, without any longitudinal shift, typically 4% and at worst 14% (14), and the zone's boundary wasn't tested."}, "notes": ["The force constants are from frozen waves at 14 distinct wavevectors, on a superlattice that is at least 14 Å across.", "The electrons are smeared by 0.15 eV, which weakens any anomaly that comes from the Fermi surface.", "The sums over the modes are given whether or not the crystal survives to each temperature, and leave out anharmonicity, thermal expansion and the electrons' part.", "The k-points can move a metal's low modes far: in our tests a denser mesh raised one by half in one metal, and made a large imaginary one real in another.", "An instability that the Fermi surface causes between the calculated wavevectors could be missed, as could a weak one to a uniform strain.", "The Debye temperature is that of a Debye spectrum with the same mean frequency, and can lie far from the usual one, which rests on the sound waves.", "The dispersion's lines are in the reciprocal axes of the conventional cell, and run from Γ up to the wave that doubles the primitive cell. A point with * is interpolated, which is least sure for the lowest branches, and can make a real mode imaginary."], "structure": {"cell": {"a": 2.588}, "sites": [["Ni", "1a", 0, 0, 0], ["Be", "1b", 0.5, 0.5, 0.5]], "relaxed_in": "r²SCAN", "starting_structure": "a calculated one from the Materials Project"}, "values": {"has_imaginary_modes": false, "highest_frequency_cm-1": 522, "optical_frequencies_at_gamma_cm-1": [503, 503, 503], "frequencies_at_zone_boundary_cm-1": {"M": [184, 184, 214, 487, 502, 502], "X": [200, 200, 274, 512, 512, 522], "R": [259, 259, 259, 510, 510, 510]}, "dispersion_cm-1": {"(ζ, 0, 0)": {"ζ = 0": [0, 0, 0, 503, 503, 503], "ζ = 1/8*": [77, 77, 105, 501, 505, 505], "ζ = 1/4": [141, 141, 197, 507, 507, 508], "ζ = 3/8*": [184, 184, 256, 509, 509, 519], "ζ = 1/2": [200, 200, 274, 512, 512, 522]}, "(ζ, ζ, 0)": {"ζ = 0": [0, 0, 0, 503, 503, 503], "ζ = 1/8*": [77, 104, 156, 498, 506, 509], "ζ = 1/4": [143, 174, 235, 498, 504, 516], "ζ = 3/8*": [176, 208, 218, 495, 501, 505], "ζ = 1/2": [184, 184, 214, 487, 502, 502]}, "(ζ, ζ, ζ)": {"ζ = 0": [0, 0, 0, 503, 503, 503], "ζ = 1/8": [106, 106, 182, 501, 501, 513], "ζ = 1/4": [197, 197, 235, 503, 503, 507], "ζ = 3/8": [242, 246, 246, 502, 507, 507], "ζ = 1/2": [259, 259, 259, 510, 510, 510]}}, "density_of_states": {"bin_width_cm-1": 40, "percent_of_modes": [0, 0, 2, 4, 15, 22, 7, 0, 0, 0, 0, 0, 50, 0]}, "mean_frequency_cm-1": 354, "mean_frequency_by_element_cm-1": {"Ni": 222, "Be": 486}, "debye_temperature_of_the_mean_frequency_K": 679, "widest_gap_cm-1": 213, "branch_groups": [{"branches": 3, "range_cm-1": [0, 274], "kinetic_energy_percent": {"Ni": 94}}, {"branches": 3, "range_cm-1": [487, 522], "kinetic_energy_percent": {"Be": 94}}], "zero_point_energy_meV_per_atom": 65.8, "vibrational_free_energy_meV_per_atom": {"50 K": 66, "100 K": 65, "200 K": 58, "298 K": 43, "600 K": -37, "1000 K": -200}, "vibrational_entropy_J_per_K_mol_atoms": {"50 K": 0.5, "100 K": 3.2, "200 K": 10.7, "298 K": 17.6, "600 K": 32.7, "1000 K": 44.9}, "isochoric_heat_capacity_J_per_K_mol_atoms": {"50 K": 1.6, "100 K": 6.9, "200 K": 15.0, "298 K": 19.3, "600 K": 23.3, "1000 K": 24.3}, "isochoric_specific_heat_at_298_K_J_per_g_K": 0.569, "mean_on_site_force_constant_N_per_m": {"Ni": 193, "Be": 129}, "rms_displacement_along_one_axis_at_298_K_Å": {"Ni": 0.061, "Be": 0.078}, "rms_displacement_along_one_axis_at_0_K_Å": {"Ni": 0.038, "Be": 0.064}}, "ground_state": {"method": "r²SCAN", "program": "dft", "energy_above_hull_meV_per_atom": 0, "magnetic_order": "none"}, "notes_on_the_results": {"notes": ["The zone's boundary is listed only where a wave doubles the cell. The softest mode there has 81% of its kinetic energy on Ni and 19% on Be. Be moves furthest."]}, "run_times": {"this_property": ["r²SCAN single point (2 atoms, 16,000 k-points): 9 s on 4 vCPUs (Intel Xeon).", "r²SCAN single point, 18 runs: from 25 s (4 atoms, 8,000 k-points) to 3.0 min (16 atoms, 2,000 k-points) on 16 vCPUs, summing to 25 min.", "phonopy, phonon spectrum and thermal properties from given force constants (2 atoms): 2 s on 4 vCPUs (AMD EPYC).", "phonopy, phonon density of states from given force constants (2 atoms): 3 s on 4 vCPUs (AMD EPYC).", "phonopy, phonon dispersion from given force constants (2 atoms): 2 s on 4 vCPUs (AMD EPYC).", "Together these used 6.7 vCPU-hours."]}}